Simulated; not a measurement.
{"formula": "Hf3Zr3CrBi2", "space_group": "P-62m", "property": "relaxed structure and formation energy", "method": {"name": "r²SCAN", "program": "dft", "known_error": "On magnetic metals in our tests, it missed measured formation enthalpies by 0.08 eV per atom and volumes by 2% on average. Its competing phases and elements may have used any of our builds. Put on one zero, their energies agreed within 0.13 meV per atom in nine of ten, but about one magnetic run in fifty ended in another state."}, "notes": ["A learned potential took the relaxation's first steps, and DFT finished it. No distortion of lower symmetry was looked for, except any that an order of spins or orbitals brings, so the crystal may be unstable against one.", "The values with spin–orbit coupling rest on a further run, with no atom moved and the spins started along c. All the others leave it out. In our tests on four compounds of Pb, formation energies lay 0.12 eV per atom below measured enthalpies on average without the coupling, and 0.03 below with it.", "The hull is built from a list of measured and predicted phases of these elements, in the same method. Most of those were relaxed by a learned potential and then loosely by DFT, which in a few left the potential's cell as it was.", "In our tests the cohesive energies of 22 transition metals missed by 0.4 eV per atom on average, and a compound carries its elements' errors in proportion.", "Without spin–orbit coupling, which lowers free atoms of Tl, Pb, Bi and Po, the cohesive energy is too high.", "The states at the Fermi level are averaged over about 0.1 eV.", "Our list of phases has no other structure of this formula, so none was compared.", "r²SCAN puts the magnetic metals Cr, Fe and Co too low in energy beside many of their compounds, so one that has been made can seem unstable, most of all where that element is among its competing phases. In our tests, the formation energies of CoSb, Co₂P, Zr₂Co, HfCo₂, FeGe, FeSi and Cr₃Si lay about 0.1 to 0.2 eV per atom above measured ones, but those of Pt's alloys with Cr or Fe (CrPt₃, FePt, FePt₃ and Fe₃Pt) lay about as far below.", "r²SCAN can give a metal moments that are too large, or that the real one lacks, and can choose the wrong order."], "caution": "Some of these results are doubtful; see the notes after them.", "values": {"formation_energy_eV_per_atom": -0.171, "energy_above_hull_meV_per_atom": 83, "cohesive_energy_eV_per_atom": 5.08, "band_gap_eV": 0.0, "states_at_fermi_level_per_eV_per_atom": 0.57, "unenhanced_sommerfeld_coefficient_mJ_per_K2_per_mol_of_atoms": 1.35, "density_g_per_cm3": 10.56, "volume_Å3_per_atom": 22.35, "magnetic_order": "ferromagnetic", "kind_of_order_is_decided_in_this_method": false, "net_moment_μB_per_formula_unit": 2.59, "formation_energy_with_spin_orbit_eV_per_atom": -0.15, "band_gap_with_spin_orbit_eV": 0.0, "states_at_fermi_level_with_spin_orbit_per_eV_per_atom": 0.58, "dimensions_of_bonding": 3, "is_polar": false, "nearest_neighbours_Å": {"Zr–Cr": 2.67, "Hf–Cr": 3.04, "Zr–Bi": 3.04}, "neighbours": {"Hf": "1 Cr at 3.04 Å, 4 Bi at 3.08 Å, 6 Zr (4 at 3.26 and 2 at 3.47 Å) and 2 Hf at 3.76 Å", "Zr": "2 Cr at 2.67 Å (90° apart), 2 Bi at 3.04 Å, 6 Hf (4 at 3.26 and 2 at 3.47 Å) and 4 Zr (2 at 3.29 and 2 at 3.76 Å)", "Cr": "6 Zr at 2.67 Å and 3 Hf at 3.04 Å", "Bi": "3 Zr at 3.04 Å and 6 Hf at 3.08 Å"}, "shortest_distances_of_other_pairs_Å": {"Cr–Cr": 3.76, "Bi–Bi": 3.76}, "lowest_mixture_of_other_formulas": [{"formula": "Zr10Bi7", "space_group": "P-31m", "share_of_atoms": 0.472, "formation_energy_eV_per_atom": -0.463, "structure_is_by_analogy": true}, {"formula": "Hf", "share_of_atoms": 0.333}, {"formula": "Cr", "share_of_atoms": 0.111}, {"formula": "Zr2Bi", "space_group": "I4/mmm", "share_of_atoms": 0.083, "formation_energy_eV_per_atom": -0.416, "structure_is_by_analogy": true}], "energy_above_that_mixture_meV_per_atom": 83}, "structure": {"cell": {"a": 7.856, "c": 3.764}, "sites": [["Hf", "3f", 0.387, 0, 0], ["Zr", "3g", 0.7585, 0, 0.5], ["Cr", "1a", 0, 0, 0], ["Bi", "2d", "1/3", "2/3", 0.5]], "relaxed_in": "r²SCAN", "before_relaxation": {"source": "a calculated one from the Open Quantum Materials Database", "space_group": "P-62m", "cell": {"a": 7.95, "c": 3.652}, "sites": [["Hf", "3f", 0.3765, 0, 0], ["Zr", "3g", 0.7584, 0, 0.5], ["Cr", "1a", 0, 0, 0], ["Bi", "2d", "1/3", "2/3", 0.5]]}}, "notes_on_the_results": {"notes": ["The formation energy is relative to hcp Hf, ω-Zr (lower in r²SCAN than its usual form), antiferromagnetic bcc Cr and rhombohedral Bi.", "The magnetic order is undecided, since the lowest states are too close to rank with confidence."]}, "run_times": {"relaxation_and_ground_state": ["The learned potential PET-OMat, first guess at the structure, which DFT may not use (9 atoms): 14 s on 4 vCPUs (AMD EPYC).", "r²SCAN single point, 7 runs (9 atoms): from 21 s (275 k-points, light settings) to 1.7 min (624 k-points, spin-polarised) on 4 vCPUs (Intel Xeon), summing to 6.1 min.", "r²SCAN single point, 6 runs (spin-polarised): from 12 s (9 atoms, 637 k-points) to 4.2 min (36 atoms, 108 k-points, light settings) on 16 vCPUs, summing to 10 min.", "r²SCAN relaxation, 3 runs (spin-polarised): from 31 s (9 atoms, 250 k-points, 5 steps) to 6.2 min (36 atoms, 45 k-points, 7 steps) on 16 vCPUs (Intel Xeon), summing to 7.8 min.", "r²SCAN single point with band energies (9 atoms, 624 k-points, bands at 132 k-points, spin-polarised): 33 s on 16 vCPUs (AMD EPYC).", "r²SCAN single point with density of states (9 atoms, 128 k-points, 1,024-point k-mesh for the density of states, spin-polarised): 27 s on 16 vCPUs (Intel Xeon).", "r²SCAN+SOC single point with density of states (9 atoms, 128 k-points, 1,024-point k-mesh for the density of states): 70 s on 16 vCPUs (Intel Xeon).", "Together these used 5.8 vCPU-hours."]}}